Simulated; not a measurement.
{"series": "N going under Co(0001)", "what_changes": "the coverage", "about": "These values are gathered from the members' own records, and the series may have further members that aren't given here. A pair of members is compared in the methods that have both. The methods disagree on it if two put it in opposite orders, each by more than any stated margin, and it's otherwise too close to tell if one is within that margin. Signs are counted likewise. A percentage is null where the mean size is within the margin. Agreement between methods doesn't show that they're right.", "quantities": [{"quantity": "the shallow state's energy over that on the face, in eV", "methods_and_checks": ["Plane-wave PAW DFT in VASP 6.6.1, with its usual datasets at 450 eV. rev-vdW-DF2 made the structures, from the proposals of the learned potential PET-MAD. RPBE, BEEF-vdW and r²SCAN+rVV10 are single points on those, with all lengths scaled to each one's own lattice. The face is an ideal one, in a small cell with no other defect, and energies are electronic unless they say otherwise. The shallow zone is the first 2 to 3 Å under the face, and the deep one the next as many. The values are for one atom going under, while any others stay on the face. Our check against measurements, mostly quoted ones, had only lone atoms in pure metals, with no halogen and only two on a lattice site. It added the interstitials' zero-point energies. For the deepest H's energy against the enthalpy of solution in the bulk, in 14 cases (H), rev-vdW-DF2 was off by a mean 0.11 eV (24% of their mean size), and by 21% in the changes between them, which met our mark. The first figure is 42% in RPBE, 52% in BEEF-vdW and 23% in r²SCAN+rVV10. For the face's state against the deepest, beside the enthalpy of segregation, in 15 cases (C, S, Si and H), rev-vdW-DF2 was off by a mean 0.29 eV (23% of their mean size), and by 56% in the changes between them, which missed our mark. The first figure is 25% in RPBE, 25% in BEEF-vdW and 30% in r²SCAN+rVV10. Those on a lattice site were off by 0.70 eV (50%) and 0.75 eV (79%), against measurements that we had marked beforehand as weak. For the barriers against measured ones, most of which are of diffusion in the bulk and were set beside the inner hop's, in 15 cases (C, H, N and O), rev-vdW-DF2 was off by a mean 0.24 eV (18% of their mean size), and by 34% in the changes between them, which missed our mark. The first figure is 17% in RPBE, 19% in BEEF-vdW and 19% in r²SCAN+rVV10."], "members": [{"member": "2.1 on each nm²", "rev-vdW-DF2": 1.0, "RPBE": 1.13, "BEEF-vdW": 1.12, "r²SCAN+rVV10": 0.96}, {"member": "4.2 on each nm²", "note": "The top before the shallow state may be too high, as another route couldn't be settled in DFT. Its proposed saddle didn't converge.", "rev-vdW-DF2": 0.85, "RPBE": 0.96, "BEEF-vdW": 0.94, "r²SCAN+rVV10": 0.83}, {"member": "10.5 on each nm²", "note": "The shallow state isn't the lowest that was found. A structure with a further guest on another site lies 0.13 eV lower, in rev-vdW-DF2 on the structures' mesh, and such structures weren't sought for themselves. The top before the shallow state may be too high, as another route couldn't be settled in DFT. Its proposed saddle didn't converge.", "rev-vdW-DF2": -0.31, "RPBE": -0.04, "BEEF-vdW": -0.11, "r²SCAN+rVV10": -0.25}], "agreement": {"margin": 0.05, "all methods": {"on_each_member's_sign": {"agree": 2, "disagree": 0, "too_close_to_tell": 1}, "on_each_pair's_order": {"agree": 3, "disagree": 0}}, "RPBE against rev-vdW-DF2": {"on_each_member's_sign": {"agree": 2, "disagree": 0, "too_close_to_tell": 1}, "on_each_pair's_order": {"agree": 3, "disagree": 0}, "mean_difference": 0.17, "mean_absolute_difference_as_percent_of_the_mean_size": 23.6, "mean_absolute_difference_in_changes_between_members_as_percent_of_their_mean_size": 12.2}, "BEEF-vdW against rev-vdW-DF2": {"on_each_member's_sign": {"agree": 3, "disagree": 0}, "on_each_pair's_order": {"agree": 3, "disagree": 0}, "mean_difference": 0.137, "mean_absolute_difference_as_percent_of_the_mean_size": 19.0, "mean_absolute_difference_in_changes_between_members_as_percent_of_their_mean_size": 8.4}, "r²SCAN+rVV10 against rev-vdW-DF2": {"on_each_member's_sign": {"agree": 3, "disagree": 0}, "on_each_pair's_order": {"agree": 3, "disagree": 0}, "mean_difference": 0.0, "mean_absolute_difference_as_percent_of_the_mean_size": 5.6, "mean_absolute_difference_in_changes_between_members_as_percent_of_their_mean_size": 7.6}}}, {"quantity": "the deep state's energy over that on the face, in eV", "methods_and_checks": ["Plane-wave PAW DFT in VASP 6.6.1, with its usual datasets at 450 eV. rev-vdW-DF2 made the structures, from the proposals of the learned potential PET-MAD. RPBE, BEEF-vdW and r²SCAN+rVV10 are single points on those, with all lengths scaled to each one's own lattice. The face is an ideal one, in a small cell with no other defect, and energies are electronic unless they say otherwise. The shallow zone is the first 2 to 3 Å under the face, and the deep one the next as many. The values are for one atom going under, while any others stay on the face. Our check against measurements, mostly quoted ones, had only lone atoms in pure metals, with no halogen and only two on a lattice site. It added the interstitials' zero-point energies. For the deepest H's energy against the enthalpy of solution in the bulk, in 14 cases (H), rev-vdW-DF2 was off by a mean 0.11 eV (24% of their mean size), and by 21% in the changes between them, which met our mark. The first figure is 42% in RPBE, 52% in BEEF-vdW and 23% in r²SCAN+rVV10. For the face's state against the deepest, beside the enthalpy of segregation, in 15 cases (C, S, Si and H), rev-vdW-DF2 was off by a mean 0.29 eV (23% of their mean size), and by 56% in the changes between them, which missed our mark. The first figure is 25% in RPBE, 25% in BEEF-vdW and 30% in r²SCAN+rVV10. Those on a lattice site were off by 0.70 eV (50%) and 0.75 eV (79%), against measurements that we had marked beforehand as weak. For the barriers against measured ones, most of which are of diffusion in the bulk and were set beside the inner hop's, in 15 cases (C, H, N and O), rev-vdW-DF2 was off by a mean 0.24 eV (18% of their mean size), and by 34% in the changes between them, which missed our mark. The first figure is 17% in RPBE, 19% in BEEF-vdW and 19% in r²SCAN+rVV10."], "members": [{"member": "2.1 on each nm²", "rev-vdW-DF2": 0.99, "RPBE": 1.1, "BEEF-vdW": 1.09, "r²SCAN+rVV10": 0.82}, {"member": "4.2 on each nm²", "note": "The top before the shallow state may be too high, as another route couldn't be settled in DFT. Its proposed saddle didn't converge.", "rev-vdW-DF2": 0.86, "RPBE": 0.99, "BEEF-vdW": 0.99, "r²SCAN+rVV10": 0.86}, {"member": "10.5 on each nm²", "note": "The shallow state isn't the lowest that was found. A structure with a further guest on another site lies 0.13 eV lower, in rev-vdW-DF2 on the structures' mesh, and such structures weren't sought for themselves. The top before the shallow state may be too high, as another route couldn't be settled in DFT. Its proposed saddle didn't converge.", "rev-vdW-DF2": -0.26, "RPBE": -0.01, "BEEF-vdW": -0.03, "r²SCAN+rVV10": -0.12}], "agreement": {"margin": 0.05, "all methods": {"on_each_member's_sign": {"agree": 2, "disagree": 0, "too_close_to_tell": 1}, "on_each_pair's_order": {"agree": 2, "disagree": 0, "too_close_to_tell": 1}}, "RPBE against rev-vdW-DF2": {"on_each_member's_sign": {"agree": 2, "disagree": 0, "too_close_to_tell": 1}, "on_each_pair's_order": {"agree": 3, "disagree": 0}, "mean_difference": 0.163, "mean_absolute_difference_as_percent_of_the_mean_size": 23.2, "mean_absolute_difference_in_changes_between_members_as_percent_of_their_mean_size": 11.2}, "BEEF-vdW against rev-vdW-DF2": {"on_each_member's_sign": {"agree": 2, "disagree": 0, "too_close_to_tell": 1}, "on_each_pair's_order": {"agree": 3, "disagree": 0}, "mean_difference": 0.153, "mean_absolute_difference_as_percent_of_the_mean_size": 21.8, "mean_absolute_difference_in_changes_between_members_as_percent_of_their_mean_size": 10.4}, "r²SCAN+rVV10 against rev-vdW-DF2": {"on_each_member's_sign": {"agree": 3, "disagree": 0}, "on_each_pair's_order": {"agree": 2, "disagree": 0, "too_close_to_tell": 1}, "mean_difference": -0.01, "mean_absolute_difference_as_percent_of_the_mean_size": 14.7, "mean_absolute_difference_in_changes_between_members_as_percent_of_their_mean_size": 24.8}}}, {"quantity": "the barrier from the face to the shallow state, in eV", "methods_and_checks": ["Plane-wave PAW DFT in VASP 6.6.1, with its usual datasets at 450 eV. rev-vdW-DF2 made the structures, from the proposals of the learned potential PET-MAD. RPBE, BEEF-vdW and r²SCAN+rVV10 are single points on those, with all lengths scaled to each one's own lattice. The face is an ideal one, in a small cell with no other defect, and energies are electronic unless they say otherwise. The shallow zone is the first 2 to 3 Å under the face, and the deep one the next as many. The values are for one atom going under, while any others stay on the face. Our check against measurements, mostly quoted ones, had only lone atoms in pure metals, with no halogen and only two on a lattice site. It added the interstitials' zero-point energies. For the deepest H's energy against the enthalpy of solution in the bulk, in 14 cases (H), rev-vdW-DF2 was off by a mean 0.11 eV (24% of their mean size), and by 21% in the changes between them, which met our mark. The first figure is 42% in RPBE, 52% in BEEF-vdW and 23% in r²SCAN+rVV10. For the face's state against the deepest, beside the enthalpy of segregation, in 15 cases (C, S, Si and H), rev-vdW-DF2 was off by a mean 0.29 eV (23% of their mean size), and by 56% in the changes between them, which missed our mark. The first figure is 25% in RPBE, 25% in BEEF-vdW and 30% in r²SCAN+rVV10. Those on a lattice site were off by 0.70 eV (50%) and 0.75 eV (79%), against measurements that we had marked beforehand as weak. For the barriers against measured ones, most of which are of diffusion in the bulk and were set beside the inner hop's, in 15 cases (C, H, N and O), rev-vdW-DF2 was off by a mean 0.24 eV (18% of their mean size), and by 34% in the changes between them, which missed our mark. The first figure is 17% in RPBE, 19% in BEEF-vdW and 19% in r²SCAN+rVV10."], "members": [{"member": "2.1 on each nm²", "rev-vdW-DF2": 1.53, "RPBE": 1.52, "BEEF-vdW": 1.54, "r²SCAN+rVV10": 1.65}, {"member": "4.2 on each nm²", "note": "The top before the shallow state may be too high, as another route couldn't be settled in DFT. Its proposed saddle didn't converge.", "rev-vdW-DF2": 1.46, "RPBE": 1.39, "BEEF-vdW": 1.42, "r²SCAN+rVV10": 1.67}, {"member": "10.5 on each nm²", "note": "The shallow state isn't the lowest that was found. A structure with a further guest on another site lies 0.13 eV lower, in rev-vdW-DF2 on the structures' mesh, and such structures weren't sought for themselves. The top before the shallow state may be too high, as another route couldn't be settled in DFT. Its proposed saddle didn't converge.", "rev-vdW-DF2": 0.85, "RPBE": 0.81, "BEEF-vdW": 0.84, "r²SCAN+rVV10": 1.03}], "agreement": {"margin": 0.05, "all methods": {"on_each_member's_sign": {"agree": 3, "disagree": 0}, "on_each_pair's_order": {"agree": 2, "disagree": 0, "too_close_to_tell": 1}}, "RPBE against rev-vdW-DF2": {"on_each_member's_sign": {"agree": 3, "disagree": 0}, "on_each_pair's_order": {"agree": 3, "disagree": 0}, "mean_difference": -0.04, "mean_absolute_difference_as_percent_of_the_mean_size": 3.1, "mean_absolute_difference_in_changes_between_members_as_percent_of_their_mean_size": 8.8}, "BEEF-vdW against rev-vdW-DF2": {"on_each_member's_sign": {"agree": 3, "disagree": 0}, "on_each_pair's_order": {"agree": 3, "disagree": 0}, "mean_difference": -0.0133, "mean_absolute_difference_as_percent_of_the_mean_size": 1.6, "mean_absolute_difference_in_changes_between_members_as_percent_of_their_mean_size": 7.4}, "r²SCAN+rVV10 against rev-vdW-DF2": {"on_each_member's_sign": {"agree": 3, "disagree": 0}, "on_each_pair's_order": {"agree": 2, "disagree": 0, "too_close_to_tell": 1}, "mean_difference": 0.17, "mean_absolute_difference_as_percent_of_the_mean_size": 13.3, "mean_absolute_difference_in_changes_between_members_as_percent_of_their_mean_size": 13.2}}}, {"quantity": "the barrier from the shallow state to the deep state, in eV", "methods_and_checks": ["Plane-wave PAW DFT in VASP 6.6.1, with its usual datasets at 450 eV. rev-vdW-DF2 made the structures, from the proposals of the learned potential PET-MAD. RPBE, BEEF-vdW and r²SCAN+rVV10 are single points on those, with all lengths scaled to each one's own lattice. The face is an ideal one, in a small cell with no other defect, and energies are electronic unless they say otherwise. The shallow zone is the first 2 to 3 Å under the face, and the deep one the next as many. The values are for one atom going under, while any others stay on the face. Our check against measurements, mostly quoted ones, had only lone atoms in pure metals, with no halogen and only two on a lattice site. It added the interstitials' zero-point energies. For the deepest H's energy against the enthalpy of solution in the bulk, in 14 cases (H), rev-vdW-DF2 was off by a mean 0.11 eV (24% of their mean size), and by 21% in the changes between them, which met our mark. The first figure is 42% in RPBE, 52% in BEEF-vdW and 23% in r²SCAN+rVV10. For the face's state against the deepest, beside the enthalpy of segregation, in 15 cases (C, S, Si and H), rev-vdW-DF2 was off by a mean 0.29 eV (23% of their mean size), and by 56% in the changes between them, which missed our mark. The first figure is 25% in RPBE, 25% in BEEF-vdW and 30% in r²SCAN+rVV10. Those on a lattice site were off by 0.70 eV (50%) and 0.75 eV (79%), against measurements that we had marked beforehand as weak. For the barriers against measured ones, most of which are of diffusion in the bulk and were set beside the inner hop's, in 15 cases (C, H, N and O), rev-vdW-DF2 was off by a mean 0.24 eV (18% of their mean size), and by 34% in the changes between them, which missed our mark. The first figure is 17% in RPBE, 19% in BEEF-vdW and 19% in r²SCAN+rVV10."], "members": [{"member": "2.1 on each nm²", "rev-vdW-DF2": 1.47, "RPBE": 1.35, "BEEF-vdW": 1.4, "r²SCAN+rVV10": 1.6}, {"member": "4.2 on each nm²", "note": "The top before the shallow state may be too high, as another route couldn't be settled in DFT. Its proposed saddle didn't converge.", "rev-vdW-DF2": 1.47, "RPBE": 1.35, "BEEF-vdW": 1.41, "r²SCAN+rVV10": 1.6}, {"member": "10.5 on each nm²", "note": "The shallow state isn't the lowest that was found. A structure with a further guest on another site lies 0.13 eV lower, in rev-vdW-DF2 on the structures' mesh, and such structures weren't sought for themselves. The top before the shallow state may be too high, as another route couldn't be settled in DFT. Its proposed saddle didn't converge.", "rev-vdW-DF2": 1.34, "RPBE": 1.21, "BEEF-vdW": 1.29, "r²SCAN+rVV10": 1.62}], "agreement": {"margin": 0.05, "all methods": {"on_each_member's_sign": {"agree": 3, "disagree": 0}, "on_each_pair's_order": {"agree": 0, "disagree": 0, "too_close_to_tell": 3}}, "RPBE against rev-vdW-DF2": {"on_each_member's_sign": {"agree": 3, "disagree": 0}, "on_each_pair's_order": {"agree": 2, "disagree": 0, "too_close_to_tell": 1}, "mean_difference": -0.123, "mean_absolute_difference_as_percent_of_the_mean_size": 8.6, "mean_absolute_difference_in_changes_between_members_as_percent_of_their_mean_size": 7.7}, "BEEF-vdW against rev-vdW-DF2": {"on_each_member's_sign": {"agree": 3, "disagree": 0}, "on_each_pair's_order": {"agree": 2, "disagree": 0, "too_close_to_tell": 1}, "mean_difference": -0.06, "mean_absolute_difference_as_percent_of_the_mean_size": 4.2, "mean_absolute_difference_in_changes_between_members_as_percent_of_their_mean_size": 15.4}, "r²SCAN+rVV10 against rev-vdW-DF2": {"on_each_member's_sign": {"agree": 3, "disagree": 0}, "on_each_pair's_order": {"agree": 0, "disagree": 0, "too_close_to_tell": 3}, "mean_difference": 0.18, "mean_absolute_difference_as_percent_of_the_mean_size": 12.6, "mean_absolute_difference_in_changes_between_members_as_percent_of_their_mean_size": 115.4}}}]}